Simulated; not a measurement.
{"formula": "C2H8CaO6P2", "space_group": "C2/c", "property": "refractive index and optical absorption", "method": {"name": "r²SCAN+rVV10 by independent particles, moved to HSE06's gap, without excitons, local fields, phonons or spin–orbit coupling", "program": "dft", "known_error": "In our tests on 54 crystals with direct gaps over 1.2 eV, it missed the refractive index measured below the gap by 3% on average, while Abbe numbers were about a quarter too high, and absorption near the edge was often only half the measured."}, "notes": ["Local fields would lower the index and the absorption most for light polarised perpendicular to its layers. In our tests on four layered semiconductors, that index less the one within the layers was 0.2 to 0.6 too high, so a large birefringence may be half the real one, and a small one many times too small or of the wrong sign.", "The onsets share the error of HSE06's gap. In our tests on 19 crystals other than halides to which it gave over 6 eV, HSE06 missed the measured gap, mostly an edge of absorption, by 0.65 eV on average, and was usually too narrow.", "The remaining notes are on the crystal's structure and ground state.", "The gap in r²SCAN+rVV10 is typically 20 to 30% too narrow, by our tests."], "values": {"refractive_index_at_long_wavelengths": 1.56, "electronic_permittivity": 2.45, "refractive_index_at_589_nm": 1.57, "refractive_index_at_589_nm_by_polarisation": {"perpendicular to the bc plane": 1.56, "along b": 1.58, "along c": 1.58}, "birefringence_at_long_wavelengths": 0.022, "birefringence_at_589_nm": 0.022, "abbe_number": 76, "onset_of_direct_absorption_at_1_per_μm_eV": 7.78, "onset_above_band_gap_eV": 0.41, "onset_of_direct_absorption_at_10_per_μm_eV": 8.93, "direct_absorption_at_589_nm_per_μm": 0, "efficiency_of_an_ideal_solar_cell_0.5_μm_thick_by_direct_absorption_percent": 0.0}, "structure": {"cell": {"a": 19.898, "b": 5.556, "c": 7.246, "beta": 108.25}, "sites": [["Ca", "4e", 0, 0.127, 0.25], ["H", "8f", 0.1021, 0.2922, 0.6336], ["H", "8f", 0.1797, 0.3183, 0.2742], ["H", "8f", 0.1986, 0.0864, 0.1309], ["H", "8f", 0.2269, 0.3851, 0.1071], ["C", "8f", 0.1851, 0.2763, 0.1327], ["P", "8f", 0.103, 0.3263, 0.9459], ["O", "8f", 0.0448, 0.1809, 0.9861], ["O", "8f", 0.0875, 0.4057, 0.4186], ["O", "8f", 0.1172, 0.2087, 0.7627]], "relaxed_in": "r²SCAN+rVV10", "starting_structure": "a calculated one from the Materials Project"}, "ground_state": {"method": "r²SCAN+rVV10", "program": "dft", "energy_above_hull_meV_per_atom": 22, "magnetic_order": "none"}, "notes_on_the_results": {"notes": ["Every transition is moved up by 1.22 eV, which makes the least direct gap 7.53 eV, as in HSE06. The band gap in HSE06 is 7.36 eV, and without phonons nothing is absorbed between the two.", "The transition across r²SCAN+rVV10's least direct gap, at Γ, is weak: its Kane energy 2|p|²/m is 0.71 eV, as a mean over polarisations. That is summed over the 2 transitions within about 0.03 eV of the lowest. The first transition at that point whose mean Kane energy is 1 eV or more lies 0.24 eV higher.", "Some polarisation reaches 1 per μm at 7.57 eV, and at 8.52 eV all of them do, a spread of 0.95 eV. The first polarisation lies at 46° from c and the last at 29° from c, 75° apart.", "Up to 15 eV, the mean ε₂, smoothed, has peaks of 3.0 at 11.0 eV and 3.2 at 13.1 eV."]}, "run_times": {"this_property": ["HSE06 single point with band energies (38 atoms, 15 k-points, bands at 6 k-points): 25 s on 16 vCPUs (AMD EPYC).", "r²SCAN+rVV10 single point with independent-particle optics, 2 runs (38 atoms, 48 k-points): 23 s (1 k-point for the optics, 77 empty bands) and 2.7 min (108 empty bands) on 16 vCPUs (AMD EPYC).", "Together these used 57 vCPU-minutes."]}}